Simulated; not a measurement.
{"formula": "PbCrO4", "space_group": "P2_1/c", "property": "band gap under pressure", "method": {"name": "r²SCAN, from cells of slightly less and more volume with the shape and atoms relaxed, at 0 K", "program": "dft", "known_error": "In our tests of r²SCAN on nine mostly stiff crystals without moments, the gap's dE/d ln V was on average 1.0 eV from the measured one and its dE/dP 7 meV per GPa, though a soft crystal's error per GPa can be many times that."}, "notes": ["The slopes leave out spin–orbit coupling, which can change them.", "The remaining notes are on the crystal's structure and ground state.", "The gap in r²SCAN is typically 20 to 30% too narrow, by our tests."], "values": {"gap_slope_with_pressure_meV_per_GPa": -63.0, "gap_slope_with_log_volume_eV": 2.98, "least_direct_gap_slope_with_log_volume_eV": 3.1, "hydrostatic_bulk_modulus_GPa": 47.3}, "measured": ["The measured slope of the gap with pressure is −46 meV/GPa, by optical absorption, on a natural single crystal (Errandonea et al., arXiv:1402.2139, 2014).", "Measured: bulk modulus 57 GPa (powder, 295 K, X-ray diffraction in a diamond cell).", "Measured: pressure slope of the gap -46 meV/GPa (by optical absorption, on a natural single crystal)."], "structure": {"cell": {"a": 6.804, "b": 7.437, "c": 8.741, "beta": 127.17}, "sites": [["Pb", "4e", 0.1803, 0.1406, 0.2825], ["Cr", "4e", 0.3206, 0.6649, 0.2013], ["O", "4e", 0.1436, 0.6556, 0.6268], ["O", "4e", 0.1937, 0.509, 0.2486], ["O", "4e", 0.3472, 0.5995, 0.0333], ["O", "4e", 0.3983, 0.2114, 0.1125]], "relaxed_in": "r²SCAN", "starting_structure": "a measured one from the Crystallography Open Database"}, "ground_state": {"method": "r²SCAN", "program": "dft", "energy_above_hull_meV_per_atom": 0, "band_gap_eV": 2.06, "band_gap_with_spin_orbit_eV": 1.99, "magnetic_order": "none"}, "notes_on_the_results": {"notes": ["With 2% less and more volume (steps of 0.02 in ln V), and the shape and atoms relaxed, the pressure changes by +1.04 and −0.85 GPa, which is a bulk modulus of 47.3 GPa. Each 1% of volume changes a by 0.25%, b by 0.34% and c by 0.26%, and the angles too.", "The r²SCAN gap changes by −62 meV when squeezed and by +57 meV when stretched, so dE/d ln V is 2.98 eV and dE/dP is −63.0 meV per GPa.", "The least direct gap changes by −65 meV when squeezed and by +59 meV when stretched, so its dE/d ln V is 3.10 eV and its dE/dP is −65.6 meV per GPa."]}, "run_times": {"this_property": ["r²SCAN relaxation in a fixed cell, 9 runs (24 atoms, 120 k-points): from 18 s (1 step) to 43 s (6 steps) on 16 vCPUs (AMD EPYC), summing to 4.8 min.", "r²SCAN single point with band energies, 3 runs (24 atoms, 36 k-points, bands at 53 k-points): 11 to 13 s each on 16 vCPUs (AMD EPYC), summing to 37 s.", "Together these used 86 vCPU-minutes."]}}